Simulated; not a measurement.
{"formula": "SrCu2Ga2Al", "space_group": "Cmcm", "property": "electric field gradients and quadrupole couplings", "method": {"name": "r²SCAN", "program": "dft", "known_error": "In our tests on 74 crystals, 83 quadrupole couplings of various elements lay typically 10% from the measured ones, and within 25% four times in five, though small ones can be far off."}, "notes": ["The gradients are for atoms at rest. Vzz is the tensor's principal value of largest size. A coupling is the size of eQVzz/h, for the isotope's tabulated quadrupole moment Q (Stone, IAEA, INDC(NDS)-0833, 2021)."], "caution": "Some of these results are doubtful; see the notes after them.", "values": {"sites": {"Sr": {"Vzz_1e21_V_per_m2": -3.19, "asymmetry": 0.81, "isotope": "87Sr", "quadrupole_coupling_size_MHz": 23.5, "highest_NQR_line_MHz": 3.7}, "Cu": {"Vzz_1e21_V_per_m2": -1.87, "asymmetry": 0.64, "Vzz_axis": "at 43° to its shortest bond (to Ga)", "isotope": "63Cu", "quadrupole_coupling_size_MHz": 9.96, "highest_NQR_line_MHz": 5.31}, "Ga": {"Vzz_1e21_V_per_m2": -6.77, "asymmetry": 0.58, "isotope": "69Ga", "quadrupole_coupling_size_MHz": 28.0, "highest_NQR_line_MHz": 14.8}, "Al": {"Vzz_1e21_V_per_m2": 1.23, "asymmetry": 0.77, "isotope": "27Al", "quadrupole_coupling_size_MHz": 4.37, "highest_NQR_line_MHz": 1.2}}}, "structure": {"cell": {"a": 10.387, "b": 8.093, "c": 5.122}, "sites": [["Sr", "4c", 0, 0.1612, 0.25], ["Cu", "8e", 0.2963, 0, 0], ["Ga", "8g", 0.1916, 0.7767, 0.25], ["Al", "4c", 0, 0.57, 0.25]], "relaxed_in": "r²SCAN", "starting_structure": "a calculated one from the Open Quantum Materials Database"}, "ground_state": {"method": "r²SCAN", "program": "dft", "energy_above_hull_meV_per_atom": 46, "magnetic_order": "none"}, "notes_on_the_results": {"notes": ["By Löwdin's projections, Cu's d orbitals hold 9.71 electrons, and dxy + dx²−y² − (dxz + dyz)/2 − dz² is −0.01, with z along the axis of Vzz. These counts move charge from anions to cations, so they compare only between sites with like neighbours, and to about 0.03 electron. A positive imbalance makes Vzz more positive, but uneven p orbitals, which aren't counted, often outweigh it.", "At Sr, Ga and Al, a coarser mesh of k-points may change the gradient by up to a quarter, or by 0.04 × 10²¹ V/m² where it is small.", "Where the asymmetry is near 1, Vzz's sign and axis say little."]}, "run_times": {"this_property": ["r²SCAN single point with electric field gradients, 2 runs (12 atoms): 11 s (448 k-points) and 18 s (864 k-points) on 16 vCPUs (AMD EPYC).", "r²SCAN single point (12 atoms, 448 k-points): 11 s on 16 vCPUs (AMD EPYC).", "Together these used 11 vCPU-minutes."]}}